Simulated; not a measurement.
{"formula": "Na3Ag2IrO6", "space_group": "C2/m", "property": "Mössbauer parameters", "of": {"nucleus": "193Ir"}, "method": {"name": "r²SCAN", "program": "dft", "known_error": "These runs use the DFT code's usual PAW data, as the ground state did."}, "notes": ["The hyperfine field rests on the calculated magnetic order, leaves out its orbital and dipolar parts, which can be as large, and isn't given as a value. It has hardly been tested at this nucleus, and may be several times off.", "Spin–orbit coupling is left out, which can move the gradients at and beside Ir. In our tests it moved some heavy elements' by next to nothing, and Bi's in Bi₂Se₃ by over half.", "The gradients are those of the magnetic state, whose order, uneven filling of the orbitals or slight distortion can give a site a gradient or an asymmetry that the structure's symmetry forbids.", "The gradient at Ir depends on how its open d shell is filled, which spin–orbit coupling, left out here, can change. In our tests on four salts of Fe with nearly degenerate d orbitals, the splittings were mostly 1.6 to 3 times too large.", "The remaining notes are on the crystal's structure and ground state.", "Without a U, r²SCAN can turn an insulating oxide or halide with moments into a metal.", "The magnetic orders were compared without spin–orbit coupling, which is strong on Ir, and can change which is lowest.", "r²SCAN can give a metal moments that are too large, or that the real one lacks, and can choose the wrong order."], "structure": {"cell": {"a": 6.034, "b": 9.614, "c": 5.678, "beta": 114.71}, "sites": [["Na", "2a", 0, 0, 0], ["Na", "4g", 0, 0.3268, 0], ["Ag", "4h", 0, 0.1666, 0.5], ["Ir", "2d", 0, 0.5, 0.5], ["O", "4i", 0.2899, 0, 0.6837], ["O", "8j", 0.2029, 0.3564, 0.7306]], "relaxed_in": "r²SCAN", "starting_structure": "a calculated one, made by putting other elements into a structure from the Materials Project or the Crystallography Open Database and relaxing it with the learned potential PET-OMat"}, "values": {"sites": {"Ir": {"isomer_shift_mm_per_s": 0.73, "quadrupole_splitting_mm_per_s": 0.31, "Vzz_1e21_V_per_m2": 1.99, "asymmetry": 0.11, "Vzz_axis": "at 64° to its shortest bond (to O)", "contact_hyperfine_field_T": null}}}, "ground_state": {"method": "r²SCAN", "program": "dft", "energy_above_hull_meV_per_atom": 56, "magnetic_order": "antiferromagnetic"}, "notes_on_the_results": {"notes": ["The parameters are for atoms at rest. Velocities are for the γ ray of 73 keV. The splitting has the sign of eQVzz, for the ground level's tabulated quadrupole moment Q of +751 mb (Stone, IAEA, INDC(NDS)-0833, 2021).", "At Ir the calculation gives a contact hyperfine field of size 73.5 T.", "By Löwdin's projections in the DFT code, Ir's d orbitals hold 6.59 electrons, and dxy + dx²−y² − (dxz + dyz)/2 − dz² is +0.02, with z along the axis of Vzz. These counts move charge from anions to cations, so they compare only between sites with like neighbours, and to about 0.03 electron. A positive imbalance makes Vzz more positive, but uneven p orbitals, which aren't counted, often outweigh it.", "The isomer shift is against Ir metal, from the density at the nucleus by a straight line that is fitted to the measured shifts of 7 sites. So few sites make the known error itself unsure, and five of them are complex ions, which we calculated in salts of our own choice."]}, "run_times": {"this_property": ["r²SCAN single point with electric field gradients (24 atoms, 700 k-points, spin-polarised): 2.3 min on 16 vCPUs (Intel Xeon).", "r²SCAN single point with electric field gradients on a coarser k-mesh as a check (24 atoms, 300 k-points, spin-polarised): 1.7 min on 16 vCPUs (Intel Xeon).", "r²SCAN single point (24 atoms, 300 k-points, spin-polarised): 2.1 min on 16 vCPUs (Intel Xeon).", "Together these used 97 vCPU-minutes."]}}